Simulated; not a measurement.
{"formula": "NiS2", "space_group": "R-3m", "property": "plasma frequency and Fermi velocity", "method": {"name": "r²SCAN+rVV10", "program": "The DFT code and BoltzTraP2 26.3.1", "known_error": "In our tests on 28 metals, its plasma frequencies missed the measured ones by 13% in the median and were mostly too high, most of all in the magnets Fe and FeSn, at 1.7 and 2.6 times the measured."}, "notes": ["BoltzTraP2 interpolated the bands from 396 irreducible k-points. The sums over the Fermi surface are at 300 K, without spin–orbit coupling. The plasma frequency is Drude's, unscreened. All electrons are taken to have one mean free path λ, which isn't calculated. Correlations that make electrons heavier are left out."], "caution": "The crystal's structure or ground state is in some doubt; see the notes after the results.", "structure": {"cell": {"a": 3.31, "c": 15.935}, "sites": [["Ni", "3a", 0, 0, 0], ["S", "6c", 0, 0, 0.2593]], "relaxed_in": "r²SCAN+rVV10", "starting_structure": "a calculated one from the Alexandria database"}, "values": {"plasma_frequency_eV": 1.99, "rms_fermi_velocity_1e5_m_per_s": 3.3, "resistivity_times_mean_free_path_1e-16_ohm_m2": 41.8, "lowest_plasma_frequency_eV": 1.98, "highest_plasma_frequency_eV": 2.02, "resistivity_times_mean_free_path_along_best_axis_1e-16_ohm_m2": 39.1, "resistivity_times_mean_free_path_along_worst_axis_1e-16_ohm_m2": 43.3}, "ground_state": {"method": "r²SCAN+rVV10", "program": "dft", "energy_above_hull_meV_per_atom": 122, "magnetic_order": "none"}, "notes_on_the_results": {"notes": ["The plasma frequency is 1.98 eV in the ab plane and 2.02 along c, with a root mean square of 1.99. On their own k-mesh, these sums have 0.23 states per eV and atom at the Fermi level.", "The resistivity times λ is 43.3 × 10⁻¹⁶ Ω m² in the ab plane and 39.1 along c, with a harmonic mean of 41.8.", "The remaining notes are on the crystal's structure and ground state.", "The crystal lies 122 meV per atom above another structure of this formula, a measured one (COD 9008392) in space group Pa-3."]}, "run_times": {"this_property": ["r²SCAN+rVV10 single point with band energies, 3 runs (3 atoms, 864 k-points): from 7 s (bands at 144 k-points) to 9 s (bands at 396 k-points) on 4 vCPUs (Intel Xeon), summing to 23 s.", "BoltzTraP2, band interpolation and Boltzmann transport, 2 runs (3 atoms, 4 bands): 4 s (144 irreducible k-points) and 4 s (396 irreducible k-points) on 4 vCPUs (Intel Xeon).", "Together these used 2.1 vCPU-minutes."]}}